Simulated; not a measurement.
{"property": "capture of carriers at a defect's level", "host": "α-Al₂O₃", "formula": "Al2O3", "space_group": "R-3c", "defect": "C on a site of Al next to Zn on a site of Al", "symbol": "C_Al–Zn_Al", "level": "(+3/+2)", "method": "Every value is calculated by DFT, and not measured, in our plane-wave PAW DFT code. Each is under its method's name: the screened hybrid HSE06; DD-r²SCAN, which is r²SCAN with a share of 1/ε∞ = 0.322 of unscreened exact exchange; the middle-range hybrid HISS; or plain r²SCAN, whose gap is too narrow. The cell has 190 sites, on r²SCAN's lattice, with one mean-value k-point and smooth cutoffs centred on 510 eV (HSE06 and HISS) and 540 eV (DD-r²SCAN and r²SCAN). Each charge's start came from a search of many sites, shapes and spins in r²SCAN and HSE06, on an earlier build. HSE06 relaxed those starts. To find two states that a downhill path joins, one charge's structure is then given the other charge and relaxed. Each method relaxed both states at those spins, and followed each along the line through the minima, with closed shells kept unpolarised. Lower electronic states were searched for at both minima's structures, and not at the other points. The points take a looser SCF tolerance than the default, which moved a test's energy by under 0.2 meV. Where the carrier leaves its orbital on the defect, the difference of the two curves is extended as a straight line. Levels have Kumagai and Oba's correction (Phys. Rev. B 89, 195205), and count from that method's own band edges. The ions beyond the cell are added, as a second vibration that a point charge displaces, to the relaxation energies, Huang–Rhys factors, light, barriers and cross-sections. Cross-sections follow Alkauskas, Yan and Van de Walle (Phys. Rev. B 90, 075202), on each method's anharmonic curves. All take HSE06's electron–phonon coupling with the bands within 26 meV of the edge, uncorrected for the cell's charge, and a point charge's Sommerfeld factor at HSE06's harmonic mean mass. That analysis is by our own code. There is no spin–orbit coupling, dispersion term, vibrational entropy or narrowing of the gap by vibrations.", "lab_check": {"result": "This kind missed most of the marks that were set before it was compared with measurements. Only its levels passed. The figures are HSE06's, mostly for Si, Ge and GaN, and no gate oxide or silicon nitride was checked.", "levels": "Passed in HSE06 and DD-r²SCAN, and missed in the other two. 55 of 57 were found, and missed by 0.13 eV on average (10% of the gap), and by up to 0.67. DD-r²SCAN's missed by 0.13, HISS's by 0.18 and r²SCAN's by 0.28. Differences within a host missed by 0.14 eV, which is 90% of their mean size, though those over 0.2 eV had the right sign in 93% of pairs. The only three in oxides (Ga₂O₃ and ZnO) were all about 0.4 eV too shallow (34 to 71% of their depth). HSE06's gaps of GaN and AlN are 8% too narrow, and the other hybrids' 5 to 16% too wide. Oxides' gaps may be further off.", "relaxation_energies": "Missed. 20 were too large by 0.17 eV on average (53% of the measured mean), as an offset and not a factor, and the other hybrids' were larger still. In GaN about 0.07 eV of that comes from how the measured ones are defined. Changes within a host were good to 28%, and those over 0.1 eV had the right sign in 96% of pairs. Ten phonon energies were 37% too low, largely as they leave out the ions beyond the cell.", "light": "Missed. All 16 energies were too low, by 0.45 eV on average (17%; DD-r²SCAN's missed by 12% and HISS's by 11%) and by up to 1.3 in ZnO, though changes over 0.2 eV within a host all had the right sign. Ten widths in GaN were within 11% on average, but their order was unreliable.", "cross_sections": "Missed badly. 30 of 44 got a value. The 16 that release under three times their relaxation energy were off by a median factor of 10, and by up to 10⁵. The other 14 were off by a median factor of about 6,000, and by up to 10¹⁰ or more, nearly all too low, as were all 7 at attractive centres.", "barriers": "Missed. The cross-sections' own had a value for only 11, which missed by 0.02 eV on average, or as much as their size. Of the 16 classical barriers on the curves, 8 were under 0.1 eV, and the rest were 0.12 to 2.3 eV. So a high barrier or a small cross-section here doesn't show that the real capture is slow."}, "known_error": "A random sample, of 69 levels of 25 defects, was repeated in HSE06 in a cell about twice as large, at one k-point. In gaps over 2 eV the levels moved by 0.3% of the gap on average, the relaxation energies by 1.5% of their mean and the barriers by 5% of theirs. In narrower gaps those were 1.3%, 7% and 27%, the last mostly in a few cases. Cross-sections typically moved under twofold, but at worst by over 10⁵ (in Ge). By the later, fuller set of those repeats, about one in nine distances between the minima, and one in seven Huang–Rhys factors, moved by 10% or more. Searching 26 crossings in all coordinates changed their barriers by about 20% of their mean, and lowered 5 by over 0.1 eV. In a small cell, VASP's HSE06 repeated 172 sums of the two relaxation energies to 0.3% of their mean in the wider gaps, and to 0.5% in the narrower. In one more it ended in another electronic state, and was 55% higher. A barrier that rests on an extended curve is rough. Searching 61 defects again, with three times the random moves, found a lower state at 7 of their 183 stable charges (4%).", "definitions": "Q is the mass-weighted distance along the straight line from the higher charge's minimum (x = 0) to the lower's (x = 1). A charge's relaxation energy is its energy at the other's structure above its own minimum. Its phonon energy is from the cell's curvature along Q about that minimum, and its Huang–Rhys factor counts the phonons in its relaxation. A barrier on the curves is the least classical energy at which the two states meet, with the carrier at its band's edge. Tunnelling or a crossing off the line can make a real activation energy far lower, and a repulsive centre's field adds to it. Marcus's is (released − λ)²/4λ, for the mean relaxation energy λ, where the two are within twofold. A capture is inverted if it releases more than the final charge's relaxation energy. Light's energies are vertical ones, between the level and that band's edge. They're given where they lie in the gap and both charges keep the carrier on the defect, and don't show that it glows. A width is at half height, for a Gaussian. It takes one vibration along the line for all those in the cell, and so is narrower than they would give wherever soft and stiff ones both take part. A cross-section is for direct capture by many phonons alone, into one final structure, and is the coefficient over √(3kT/m), with the density-of-states mass. It leaves out capture through excited or hydrogen-like states, other vibrations, Auger capture and light, so a real one can be far larger. The carrier is taken to be in its band, though many oxides trap holes by themselves. A host's atom between the sites, with an empty site beside it, has sometimes just swung aside by about 1 Å, with its bonds whole. A small v is a vacancy.", "notes_with_values_in_HSE06_unless_they_name_another_method": ["Some of these results are doubtful; see the notes after them."], "band_gap_eV": {"HSE06": 8.11, "DD-r²SCAN": 10.15, "HISS": 9.45, "r²SCAN": 7.15}, "level_above_valence_band_eV": {"HSE06": -0.1, "DD-r²SCAN": 0.88, "HISS": 0.34, "r²SCAN": -0.45}, "distance_between_the_minima_u½Å": {"HSE06": 1.51, "DD-r²SCAN": 1.84, "HISS": 1.81, "r²SCAN": 1.6}, "longest_move_of_an_atom_Å": {"HSE06": 0.12, "DD-r²SCAN": 0.15, "HISS": 0.15, "r²SCAN": 0.12}, "part_of_each_relaxation_energy_from_ions_beyond_the_cell_eV": 0.39, "states": [{"charge": 3, "net_spin_μB": 1, "structure_in_HSE06": "One C lies 0.84 Å from a 6-fold site of Al, with 3 O at 1.28 to 1.29 Å. One Zn lies on a 6-fold site of Al, with 6 O at 1.92 to 2.33 Å. Those two atoms are 3.12 Å apart.", "relaxation_is_a_rough_one_from_an_extended_curve_in": "HSE06 and r²SCAN", "relaxation_energy_eV": {"HSE06": 0.9, "DD-r²SCAN": 1.29, "HISS": 1.23, "r²SCAN": 0.54}, "phonon_energy_meV": {"HSE06": 48, "DD-r²SCAN": 50, "HISS": 50, "r²SCAN": 32}, "Huang_Rhys_factor": {"HSE06": 14.0, "DD-r²SCAN": 21.0, "HISS": 20.0, "r²SCAN": 8.4}}, {"charge": 2, "net_spin_μB": 2, "structure_in_HSE06": "One C lies 0.85 Å from a 6-fold site of Al, with 3 O at 1.28 to 1.30 Å. One Zn lies on a 6-fold site of Al, with 6 O at 1.92 to 2.37 Å. Those two atoms are 3.17 Å apart.", "relaxation_energy_eV": {"HSE06": 1.26, "DD-r²SCAN": 1.61, "HISS": 1.6, "r²SCAN": 0.62}, "phonon_energy_meV": {"HSE06": 59, "DD-r²SCAN": 57, "HISS": 57, "r²SCAN": 37}, "Huang_Rhys_factor": {"HSE06": 18.0, "DD-r²SCAN": 25.0, "HISS": 25.0, "r²SCAN": 9.8}}], "electron_capture": {"reaction": "C_Al–Zn_Al(+3) + e⁻ → C_Al–Zn_Al(+2)", "centre": "attractive", "energy_released_eV": {"HSE06": 8.21, "DD-r²SCAN": 9.27, "HISS": 9.1, "r²SCAN": 7.6}, "barrier_rests_on_an_extended_curve_in": "HSE06, DD-r²SCAN and HISS", "barrier_on_the_curves_eV": {"HSE06": "over 2.5", "DD-r²SCAN": "over 2.5", "HISS": "over 2.5", "r²SCAN": "over 2.5"}, "Marcus's_barrier_eV": {"HSE06": "over 2.5", "DD-r²SCAN": "over 2.5", "HISS": "over 2.5", "r²SCAN": "over 2.5"}, "emitted_light_eV": {"HSE06": 6.95, "DD-r²SCAN": 7.66, "HISS": 7.5, "r²SCAN": 6.98}, "its_width_at_0_K_eV": {"HSE06": 0.7, "DD-r²SCAN": 0.78, "HISS": 0.78, "r²SCAN": 0.52}, "doubts_on_the_cross_section": "In HSE06 the capture releases over three times its relaxation energy, where one vibration gives far too little, and other routes usually take over. An attractive centre often captures much faster through its hydrogen-like states.", "direct_multiphonon_cross_section_at_300_K_cm²": {"HSE06": "under 1e-24", "DD-r²SCAN": "under 1e-24", "HISS": "under 1e-24", "r²SCAN": "under 1e-24"}, "in_HSE06": {"coupling_eV_per_u½Å": 0.016, "coupling_taken_at": "C_Al–Zn_Al(+3)", "Sommerfeld_factor_at_300_K": 30.0}}, "hole_capture": {"reaction": "C_Al–Zn_Al(+2) + h⁺ → C_Al–Zn_Al(+3)", "centre": "repulsive", "energy_released_eV": {"HSE06": -0.1, "DD-r²SCAN": 0.88, "HISS": 0.34, "r²SCAN": -0.45}, "barrier_rests_on_an_extended_curve_in": "DD-r²SCAN", "barrier_on_the_curves_eV": {"DD-r²SCAN": 0.05}, "Marcus's_barrier_eV": {"HSE06": 0.32, "DD-r²SCAN": 0.06, "HISS": 0.2, "r²SCAN": 0.45}, "absorbed_light_that_frees_the_carrier_eV": {"HSE06": 1.16, "DD-r²SCAN": 2.49, "HISS": 1.94, "r²SCAN": 0.17}, "doubts_on_the_cross_section": "A point charge overstates the repulsion of so heavy or weakly screened a carrier.", "direct_multiphonon_cross_section_at_300_K_cm²": {"HSE06": "under 1e-24", "DD-r²SCAN": 8.4e-22, "HISS": 3.8e-24}, "in_HSE06": {"coupling_eV_per_u½Å": 0.0085, "coupling_taken_at": "C_Al–Zn_Al(+3)", "Sommerfeld_factor_at_300_K": 5.9e-06}}, "agreement_between_methods": {"the_level_lies": {"outside the gap": "HSE06 and r²SCAN", "in the gap's lower half": "DD-r²SCAN and HISS"}, "the_lower_barrier_on_the_curves_is": {"the hole's": "HSE06, DD-r²SCAN, HISS and r²SCAN"}, "the_electron's_capture_is": {"inverted": "HSE06, DD-r²SCAN, HISS and r²SCAN"}, "the_hole's_capture_is": {"not inverted": "HSE06, DD-r²SCAN, HISS and r²SCAN"}, "range_of_λ_among_the_hybrids_as_percent_of_its_mean": 28}, "atoms_in_HSE06": {"orbital_that_takes_the_carrier": "By Löwdin's projections at x = 0.5 and one k-point, which can make like atoms differ, it has 51% on O8 (mostly p), 11% on O11 (mostly p), 7% on O7 (mostly p), 6% on Zn1 (mostly d) and 6% on O4 (mostly p), and 5% on the half of the atoms that is furthest from the defect.", "bonds_and_near_distances_that_change_most_Å_from_+3_to_+2": ["O8–Zn1 2.287 → 2.114", "O8–Al1 1.958 → 1.849", "Al2–O8 1.994 → 1.892", "Al1–O10 1.901 → 1.998", "Al3–O12 1.874 → 1.967", "Al4–O11 2.040 → 1.965"], "columns": "atom | place at x = 0, in Å from the defect's middle | move to x = 1, in Å | moments at x = 0 and 1, in μB | Bader charges likewise", "nearest_atoms": ["C1 | -0.03 -1.37 0.74 | 0.00 -0.01 0.01 | 0.01 0.01 | 2.39 2.39", "Zn1 | 0.03 1.37 -0.74 | -0.02 0.06 0.03 | -0.02 0.03 | 1.42 1.41", "O1 | -0.69 -0.27 0.75 | 0.01 -0.01 0.02 | 0.01 0.01 | -1.38 -1.38", "O2 | 1.26 -1.34 0.74 | 0.00 -0.01 0.00 | 0.01 0.01 | -1.40 -1.40", "O3 | -0.67 -2.49 0.74 | 0.00 -0.01 0.00 | 0.01 0.01 | -1.41 -1.41", "O4 | -1.76 1.50 -1.40 | -0.01 -0.01 -0.03 | -0.02 0.01 | -1.59 -1.62", "O5 | 0.78 -0.13 -1.67 | -0.02 0.01 0.03 | 0.71 0.73 | -0.99 -0.98", "O6 | 0.98 2.90 -1.42 | 0.03 0.00 -0.03 | -0.01 0.01 | -1.61 -1.63", "O7 | 1.39 1.44 0.82 | 0.07 -0.02 -0.01 | -0.05 0.00 | -1.62 -1.67", "O8 | -0.82 2.70 0.91 | 0.05 -0.07 -0.07 | -0.63 0.01 | -1.13 -1.66", "O9 | 0.76 -2.63 -1.58 | 0.00 0.00 0.00 | 0.07 0.07 | -1.65 -1.65", "Al1 | -2.47 2.76 -0.15 | 0.09 -0.02 0.07 | -0.01 0.00 | 2.59 2.59", "Al2 | 0.08 1.48 2.21 | -0.03 0.02 -0.09 | -0.01 0.00 | 2.58 2.59", "Al3 | 0.04 4.26 1.64 | -0.06 -0.10 -0.05 | -0.01 0.00 | 2.59 2.59", "O10 | -3.87 2.77 -1.43 | 0.01 0.01 0.01 | 0.00 0.00 | -1.72 -1.72", "O11 | -1.46 4.12 2.86 | 0.00 0.03 0.05 | -0.12 0.00 | -1.62 -1.72", "O12 | 0.72 5.44 2.92 | -0.02 -0.01 -0.01 | 0.00 0.00 | -1.72 -1.72", "Al4 | 0.01 4.15 4.27 | -0.02 0.01 -0.04 | 0.00 0.00 | 2.59 2.59"]}, "curves_in_HSE06": {"columns": "x | Q in u½Å | the cell's energy in eV above its own minimum, of C_Al–Zn_Al(+3) | of C_Al–Zn_Al(+2). Brackets mark a point that the curve leaves out, as one charge's electrons are changing their state there or before it, and a dash one that wasn't obtained.", "points": ["-1.90 | -2.86 | 2.605 | (4.054)", "-1.41 | -2.13 | 1.406 | (2.841)", "-0.94 | -1.42 | 0.611 | (2.027)", "-0.49 | -0.73 | 0.158 | (1.516)", "0.00 | 0.00 | 0.000 | 0.865", "0.25 | 0.38 | 0.038 | 0.502", "0.50 | 0.76 | 0.144 | 0.227", "0.75 | 1.13 | 0.293 | 0.058", "1.00 | 1.51 | (0.430) | 0.000", "1.39 | 2.10 | (0.647) | 0.146", "1.79 | 2.70 | (1.115) | 0.609", "2.18 | 3.30 | – | 1.410", "2.59 | 3.91 | – | 2.613"]}, "host_crystal": {"primitive_cell_Å": ["-4.7596 0.0000 0.0000", "2.3798 -4.1219 0.0000", "-2.3798 1.3740 4.3321"], "supercell_matrix": [[-2, -3, -1], [0, 2, -1], [3, 0, -1]], "nearest_image_Å": 12.7, "means_over_directions_in_r²SCAN": {"optical_permittivity": 3.1, "static_permittivity": 10.1, "mean_longitudinal_optical_phonon_meV": 108}, "masses_of_one_band_and_valley_in_HSE06": {"electron": {"density_of_states": 0.38, "harmonic_mean": 0.38}, "hole": {"density_of_states": 2.1, "harmonic_mean": 0.9}}}, "notes_on_the_results": {"notes_with_values_in_HSE06_unless_they_name_another_method": ["This C_Al–Zn_Al(+3) lies 0.32 eV above the lowest that was found at that charge, and so is metastable. The level between the two charges' lowest states is at 0.23 eV from the valence band's edge.", "C_Al–Zn_Al(+3) has opposed moments, and may be a broken-symmetry stand-in for its true spin state.", "In HSE06 and r²SCAN the level lies outside the gap, so one of the two charges would give up its carrier to a band.", "In HSE06, DD-r²SCAN and HISS C_Al–Zn_Al(+2) changes its electronic state on the way to the conduction band, probably as its remaining hole hops to the carrier's atom. Its curve is extended from before that change.", "In DD-r²SCAN and HISS the carrier changes its orbital on the defect between the minima. The curves keep to one orbital, so barriers beyond that change are less sure."]}, "run_times": ["HSE06 relaxation and search for lower electronic states in our DFT code, 4 runs (190 atoms): 24 to 49 s each on one H100.", "HSE06 in our DFT code: both charges' relaxations, the points of both curves, and the searches for lower electronic states (190 atoms): 230 s on one H100.", "HSE06 relaxation of the perfect supercell, and band edges in the primitive cell, in our DFT code (190 atoms): 22 s on one H200.", "HSE06 electron–phonon couplings with the band edges in our DFT code (190 atoms): 135 s on one H100.", "DD-r²SCAN in our DFT code: both charges' relaxations, the points of both curves, and the searches for lower electronic states (190 atoms): 336 s on one H100.", "DD-r²SCAN relaxation of the perfect supercell, and band edges in the primitive cell, in our DFT code (190 atoms): 14 s on one H200.", "HISS in our DFT code: both charges' relaxations, the points of both curves, and the searches for lower electronic states (190 atoms): 342 s on one H100.", "HISS relaxation of the perfect supercell, and band edges in the primitive cell, in our DFT code (190 atoms): 28 s on one H200.", "r²SCAN in our DFT code: both charges' relaxations, the points of both curves, and the searches for lower electronic states (190 atoms): 1,106 s on 32 vCPUs (Intel Xeon 6975P-C).", "r²SCAN relaxation of the perfect supercell, and band edges in the primitive cell, in our DFT code (190 atoms): 12 s on 32 vCPUs (AMD EPYC)."]}